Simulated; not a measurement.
{"formula": "Ti2Rh", "space_group": "I4/mmm", "property": "pair of antisites", "of": {"defect": "Rh and Ti on each other's sites", "charge": 0}, "method": {"name": "r²SCAN supercell, relaxed in a fixed cell", "program": "dft", "known_error": "It wasn't checked against measurement; in seven tests a larger cell changed it by up to 0.34 eV, and may change it by more where the two atoms aren't neighbours or leave their sites."}, "notes": ["Two nearby atoms of unlike elements, from among Rh and Ti, were exchanged in a supercell of 51 atoms that repeats every 9.8 Å, and all atoms were relaxed in the fixed cell."], "values": {"energy_to_exchange_two_nearby_atoms_eV": 1.86}, "structure": {"cell": {"a": 3.049, "c": 9.808}, "sites": [["Ti", "4e", 0, 0, 0.3384], ["Rh", "2a", 0, 0, 0]], "relaxed_in": "r²SCAN", "starting_structure": "a calculated one from the Materials Project"}, "ground_state": {"method": "r²SCAN", "program": "dft", "energy_above_hull_meV_per_atom": 0, "magnetic_order": "none"}, "notes_on_the_results": {"notes": ["The pair is Rh–Ti (2.68 Å), whose exchange takes 1.86 eV.", "The mean distance to the atoms that were nearest to each site goes from 2.68 to 2.73 Å with Ti on Rh's site and from 2.72 to 2.73 Å with Rh on Ti's site.", "The exchanged atoms' moments: Ti +1.0 μB, against +0.0 on its own site. Each is counted in a sphere whose size follows the atom's shortest bond, so part of a change can come from that. It has a moment of 2.37 μB.", "A learned potential (PET-OMat) gave DFT its first guess, and found no other low minimum by pushing the atoms around this pair, leaving aside any in which it goes back."]}, "run_times": {"this_property": ["The learned potential PET-OMat, relaxations of a supercell with an antisite pair (51 atoms, 1 defect position): 17 s on 16 vCPUs (AMD EPYC).", "r²SCAN relaxation in a fixed cell, 3 runs (51 atoms, 3×3×3 k-mesh, 4 steps): from 6.7 min to 24 min (spin-polarised) on 16 vCPUs, summing to 38 min.", "r²SCAN single point, 2 runs: 13 s (3 atoms, 3,264 k-points) and 6.9 min (51 atoms, 3×3×3 k-mesh, spin-polarised) on 16 vCPUs (AMD EPYC).", "r²SCAN single point (3 atoms, 459 k-points): 7 s on 4 vCPUs (AMD EPYC).", "r²SCAN single point (51 atoms, 192 k-points, spin-polarised): 19 min on 32 vCPUs (AMD EPYC).", "Together these used 23 vCPU-hours.", "Its runs, timed or not, include those on the perfect crystal."]}}